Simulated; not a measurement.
{"formula": "Tl3In2I5", "space_group": "C2/m", "property": "relaxed structure and formation energy", "method": {"name": "r²SCAN+rVV10", "program": "our DFT code"}, "notes": ["A learned potential took the relaxation's first steps, and DFT finished it. No distortion of lower symmetry was looked for, except any that an order of spins or orbitals brings, so the crystal may be unstable against one.", "The values with spin–orbit coupling rest on a further run, with no atom moved. All the others leave it out. In our tests on six compounds, our DFT code and VASP differed by 0.01 eV per atom on average in the coupling's effect on the formation energy.", "The hull is built from a list of measured and predicted phases of these elements, in the same method. Most of those were relaxed by a learned potential and then loosely by DFT, which in a few left the potential's cell as it was.", "Without spin–orbit coupling, which lowers free atoms of Tl, Pb, Bi and Po, the cohesive energy is too high.", "A label such as Tl1 counts that element's sites, in the structure's order.", "The formation energy is relative to hcp Tl, fcc In and solid I₂.", "Our list of phases has no other structure of this formula, so none was compared.", "Without spin–orbit coupling, the gap in r²SCAN+rVV10 of a halide of Tl or Pb is typically about 10% too narrow.", "With spin–orbit coupling a gap in r²SCAN+rVV10 is usually too narrow, so it needn't be nearer the real one than the gap without."], "values": {"formation_energy_eV_per_atom": -0.606, "energy_above_hull_meV_per_atom": 37, "cohesive_energy_eV_per_atom": 2.57, "band_gap_eV": 1.7, "gap_is_direct": true, "least_direct_gap_eV": 1.7, "density_g_per_cm3": 5.9, "volume_Å3_per_atom": 41.55, "magnetic_order": "none", "formation_energy_with_spin_orbit_eV_per_atom": -0.549, "band_gap_with_spin_orbit_eV": 1.49, "least_direct_gap_with_spin_orbit_eV": 1.49, "dimensions_of_bonding": 3, "is_polar": false, "nearest_neighbours_Å": {"In–I": 3.44, "Tl–I": 3.47}, "neighbours": {"Tl1": "6 I (4 at 3.47 and 2 at 3.48 Å) [TlI₆ octahedron]", "Tl2": "6 I (3 at 3.47 and 3 at 3.48 Å) [TlI₆ octahedron]", "In": "6 I (1 at 3.44 and 5 at 3.45 Å) [InI₆ octahedron]", "I1": "4 In at 3.45 Å and 2 Tl at 3.48 Å", "I2": "3 In at 3.45 Å and 3 Tl (2 at 3.47 and 1 at 3.48 Å)", "I3": "1 In at 3.44 Å and 5 Tl (3 at 3.47 and 2 at 3.48 Å)"}, "lowest_mixture_of_other_formulas": [{"formula": "TlI", "space_group": "Cmcm", "share_of_atoms": 0.6, "formation_energy_eV_per_atom": -0.724, "structure_is_from": "the Materials Project"}, {"formula": "InI", "space_group": "Cmcm", "share_of_atoms": 0.4, "formation_energy_eV_per_atom": -0.522, "structure_is_from": "the Materials Project"}], "energy_above_that_mixture_meV_per_atom": 37}, "structure": {"cell": {"a": 16.25, "b": 4.9, "c": 11.984, "beta": 119.46}, "sites": [["Tl", "2a", 0, 0, 0], ["Tl", "4i", 0.2022, 0, 0.7998], ["In", "4i", 0.401, 0, 0.5988], ["I", "2c", 0, 0, 0.5], ["I", "4i", 0.199, 0, 0.3029], ["I", "4i", 0.4006, 0, 0.1023]], "relaxed_in": "r²SCAN+rVV10", "before_relaxation": {"source": "a calculated one from the Alexandria database", "space_group": "C2/m", "cell": {"a": 16.543, "b": 4.998, "c": 12.242, "beta": 119.48}, "sites": [["Tl", "2a", 0, 0, 0], ["Tl", "4i", 0.202, 0, 0.7999], ["In", "4i", 0.4008, 0, 0.5984], ["I", "2c", 0, 0, 0.5], ["I", "4i", 0.1992, 0, 0.3029], ["I", "4i", 0.4006, 0, 0.1021]]}}, "notes_on_the_results": {"notes": ["Through its 6 I, Tl1 shares edges with 8 Tl and 4 In, and corners with 4 Tl (Tl–I–Tl 179°) and 2 In. Through its 6 I, Tl2 shares edges with 7 Tl and 5 In, and corners with 3 Tl (Tl–I–Tl 179 to 180°) and 3 In. Through its 6 I, In shares edges with 7 Tl and 5 In, and corners with 4 Tl and 2 In (In–I–In 180°).", "The relaxed crystal is itself among the listed phases, one from Alexandria.", "No moments survive from a start with parallel spins.", "The band gap is direct, at the zone-boundary point k = (1, 0, −0.5). Here k is in the reciprocal axes of the conventional cell."], "on_the_method": {"known_error": "On compounds with a large volume per atom in our tests, it missed measured formation enthalpies by 0.06 eV per atom and volumes by 1.7% on average. Its competing phases and elements may have used any of our builds. Put on one zero, their energies agreed within 0.13 meV per atom in nine of ten, but about one magnetic run in fifty ended in another state."}}, "run_times": {"relaxation_and_ground_state": ["The learned potential PET-MAD, first guess at the structure, which DFT may not use (10 atoms): 11 s on 4 vCPUs (Intel Xeon).", "Our DFT code, r²SCAN+rVV10 single point, 2 runs (10 atoms, 24 k-points): 13 s and 21 s (spin-polarised) on 4 vCPUs (Intel Xeon).", "Our DFT code, r²SCAN+rVV10 relaxation, 2 runs (10 atoms): 8 s (108 k-points, 3 steps) and 15 s (24 k-points, 7 steps) on 16 vCPUs (Intel Xeon).", "Our DFT code, r²SCAN+rVV10 single point with band energies, 2 runs (10 atoms, 30 k-points): 7 s (bands at 63 k-points) and 9 s (bands at 28 k-points) on 16 vCPUs (Intel Xeon).", "Our DFT code, r²SCAN+rVV10+SOC single point with band energies, 2 runs (10 atoms, 24 k-points): 13 s (bands at 7 k-points) and 29 s (with a search for the band edges over many further k-points) on 16 vCPUs (Intel Xeon).", "Together these used 25 vCPU-minutes."]}}